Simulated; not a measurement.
{"formula": "Ba2BiV3O11", "space_group": "P2_1/c", "property": "orbital make-up of the electronic states", "method": {"name": "r²SCAN, with Löwdin's projections of the states", "program": "our DFT code", "known_error": "In our tests on 61 crystals, our DFT code and VASP agreed within 0.05 eV on a centre and 1 point on a share nine times in ten, but another choice of orbitals often changes a share by 10 to 60% of itself, and typically moves a centre by 0.1 eV, or by 0.3 for an early metal's d and 0.7 for a metal's p."}, "notes": ["Our DFT code projects the states on free atoms' orbitals, made orthogonal by Löwdin's method, and our own script averages over energy, so counts and shares are approximate.", "A shell's centre is the mean energy of the middle 80% of its filled states, over all its element's atoms, and its marks are the means around their 10% and 90% points. Its count includes its share of the bonds, so a formally empty shell has one too.", "What a shell has below the lowest energy that is counted, as in the 2s bands of N, O and F, is left out, so its count can be short.", "Energies are from the valence-band top, and states are counted down to −12 eV, or −17 for Ba 5p and Bi 6s. A shell may have gaps between its marks, so its centre is a mean and needn't be a level. Weight in a distant band can pull a mark far out, and the centre too.", "The shares of the highest filled and the lowest empty state are means over any states that are degenerate with them. Those within 0.3 eV can differ, since a flatter band nearby can outweigh that state.", "The rest of the states lies in shells that aren't named, such as most elements' outer s, or in no orbital, as between the atoms. Most metals' empty p shells aren't projected on, so their neighbours' counts and shares take in part of that weight.", "The empty d shell of Ba is projected on for the shares, and not for the counts.", "The d shell of Ba is wide enough to take in part of the neighbours' states, so its weight in the filled states can be too high.", "These states are calculated without spin–orbit coupling, which would split Ba 5p and Bi 6p.", "The remaining notes are on the crystal's structure and ground state.", "A real form can lie above another if it is made at high pressure or temperature. DFT can also misrank two forms, as r²SCAN puts rutile above anatase, and hcp Co above bcc.", "With spin–orbit coupling a gap in r²SCAN is usually too narrow, so it needn't be nearer the real one than the gap without."], "caution": "The crystal's structure or ground state is in some doubt; see the notes after the results.", "values": {"filled_shells": {"Ba 5p": {"electrons_per_atom": 5.9, "centre_eV": -10.27, "lower_mark_eV": -10.5, "upper_mark_eV": -9.6}, "Bi 6s": {"electrons_per_atom": 1.7, "centre_eV": -7.55, "lower_mark_eV": -9.2, "upper_mark_eV": -0.4}, "Bi 6p": {"electrons_per_atom": 1.2, "centre_eV": -3.74, "lower_mark_eV": -4.5, "upper_mark_eV": -1.4}, "V 3d": {"electrons_per_atom": 3.0, "centre_eV": -3.1, "lower_mark_eV": -4.3, "upper_mark_eV": -1.9}, "O 2p": {"electrons_per_atom": 4.9, "centre_eV": -2.12, "lower_mark_eV": -3.9, "upper_mark_eV": -0.6}}, "shares_within_0.3_eV_of_the_valence_band_top_percent": {"O 2p": 79, "Bi 6s": 12, "V 3d": 4, "Bi 6p": 2, "Ba 5d": 1, "the rest": 3}, "shares_within_0.3_eV_of_the_conduction_band_bottom_percent": {"V 3d": 68, "O 2p": 22, "Bi 6p": 5, "Ba 5d": 2, "the rest": 4}, "shares_of_the_highest_filled_state_percent": {"O 2p": 79, "Bi 6s": 12, "Bi 6p": 3, "V 3d": 3, "Ba 5d": 1, "the rest": 2}, "shares_of_the_lowest_empty_state_percent": {"V 3d": 70, "O 2p": 18, "Bi 6p": 6, "Ba 5d": 2, "the rest": 5}}, "structure": {"cell": {"a": 5.706, "b": 7.755, "c": 24.716, "beta": 103.13}, "sites": [["Ba", "4e", 0.114, 0.265, 0.3662], ["Ba", "4e", 0.2259, 0.7565, 0.9737], ["Bi", "4e", 0.5073, -0.0016, 0.7455], ["V", "4e", 0.0595, 0.7664, 0.2986], ["V", "4e", 0.3169, 0.016, 0.5913], ["V", "4e", 0.3502, 0.0234, 0.0922], ["O", "4e", 0.1716, 0.5414, 0.8208], ["O", "4e", 0.0485, 0.549, 0.0556], ["O", "4e", 0.0866, 0.5612, 0.5589], ["O", "4e", 0.0712, 0.6315, 0.3513], ["O", "4e", 0.2397, 0.2888, 0.2422], ["O", "4e", 0.2416, 0.699, 0.2538], ["O", "4e", 0.3344, 0.2543, 0.0837], ["O", "4e", 0.3285, 0.557, 0.1572], ["O", "4e", 0.4757, 0.0738, 0.4379], ["O", "4e", 0.4322, 0.5537, 0.6582], ["O", "4e", 0.4484, 0.0469, 0.9422]], "relaxed_in": "r²SCAN", "starting_structure": "a measured one from the Crystallography Open Database"}, "ground_state": {"method": "r²SCAN", "program": "our DFT code", "energy_above_hull_meV_per_atom": 14, "magnetic_order": "none"}, "notes_on_the_results": {"notes": ["The highest energy at which Ba 5p holds most of the states is −9.99 eV, and the next band begins 0.75 eV above that.", "The remaining notes are on the crystal's structure and ground state.", "The crystal's relaxation moved far from the starting structure.", "The crystal lies 14 meV per atom above another structure of this formula, one from the Materials Project in space group P2_1/c too but with its atoms arranged differently.", "The ground state's band edges weren't searched for again with spin–orbit coupling, so its gap with that may be too wide.", "Without spin–orbit coupling, a wide gap in r²SCAN of an oxide of Bi is typically within about 10% of the measured edge of absorption."]}, "run_times": {"this_property": ["Our DFT code, r²SCAN single point with density of states, 2 runs (68 atoms, 60 k-points, 210-point k-mesh for the density of states): 7.4 to 11 min each on 16 vCPUs (AMD EPYC).", "Of these, the runs added for the analysis of the shells (methods run: r²SCAN) used 2.9 vCPU-hours.", "Of these, the runs added for the analysis of the band edges (methods run: r²SCAN) used 2.0 vCPU-hours.", "A calculation may also rest on runs that weren't added for it."]}}